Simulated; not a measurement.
{"formula": "C14H10F3NO", "space_group": "P-1", "property": "electric field gradients and quadrupole couplings", "method": {"name": "r²SCAN+rVV10", "program": "dft", "known_error": "In our tests on 74 crystals, 83 quadrupole couplings of various elements lay typically 10% from the measured ones, and within 25% four times in five, though small ones can be far off."}, "notes": ["The gradients are for atoms at rest. Vzz is the tensor's principal value of largest size. A coupling is the size of eQVzz/h, for the isotope's tabulated quadrupole moment Q (Stone, IAEA, INDC(NDS)-0833, 2021). A site's number counts its element's sites in the structure's order.", "Our tests had no ²H, and no ¹⁴N in a molecule. Where water or a CH₃, NH₃ or NH₄ group turns, a measured coupling is an average, and can be far smaller.", "The remaining notes are on the crystal's structure and ground state.", "In a crystal of molecules, the gap in r²SCAN+rVV10 was typically 35 to 45% narrower than by G₀W₀ in our tests."], "caution": "Some of these results are doubtful; see the notes after them.", "values": {"sites": {"C1": {"Vzz_1e21_V_per_m2": 2.47, "asymmetry": 0.29}, "C2": {"Vzz_1e21_V_per_m2": 2.9, "asymmetry": 0.05}, "C3": {"Vzz_1e21_V_per_m2": 3.14, "asymmetry": 0.08}, "C4": {"Vzz_1e21_V_per_m2": -3.1, "asymmetry": 0.03}, "C5": {"Vzz_1e21_V_per_m2": 3.12, "asymmetry": 0.14}, "C6": {"Vzz_1e21_V_per_m2": 3.02, "asymmetry": 0.08}, "C7": {"Vzz_1e21_V_per_m2": 3.06, "asymmetry": 0.13}, "C8": {"Vzz_1e21_V_per_m2": 2.66, "asymmetry": 0.32}, "C9": {"Vzz_1e21_V_per_m2": -4.15, "asymmetry": 0.02}, "C10": {"Vzz_1e21_V_per_m2": -2.02, "asymmetry": 0.84}, "C11": {"Vzz_1e21_V_per_m2": 2.51, "asymmetry": 0.5}, "C12": {"Vzz_1e21_V_per_m2": 3.38, "asymmetry": 0.12}, "C13": {"Vzz_1e21_V_per_m2": 3.17, "asymmetry": 0.61}, "C14": {"Vzz_1e21_V_per_m2": 3.13, "asymmetry": 0.16}, "H1": {"Vzz_1e21_V_per_m2": 2.91, "asymmetry": 0.06, "isotope": "2H", "quadrupole_coupling_size_MHz": 0.201, "highest_NQR_line_MHz": 0.154}, "H2": {"Vzz_1e21_V_per_m2": 2.8, "asymmetry": 0.07, "isotope": "2H", "quadrupole_coupling_size_MHz": 0.193, "highest_NQR_line_MHz": 0.148}, "H3": {"Vzz_1e21_V_per_m2": 3.35, "asymmetry": 0.19, "isotope": "2H", "quadrupole_coupling_size_MHz": 0.231, "highest_NQR_line_MHz": 0.185}, "H4": {"Vzz_1e21_V_per_m2": 2.82, "asymmetry": 0.08, "isotope": "2H", "quadrupole_coupling_size_MHz": 0.195, "highest_NQR_line_MHz": 0.15}, "H5": {"Vzz_1e21_V_per_m2": 2.82, "asymmetry": 0.08, "isotope": "2H", "quadrupole_coupling_size_MHz": 0.195, "highest_NQR_line_MHz": 0.15}, "H6": {"Vzz_1e21_V_per_m2": 2.88, "asymmetry": 0.05, "isotope": "2H", "quadrupole_coupling_size_MHz": 0.199, "highest_NQR_line_MHz": 0.152}, "H7": {"Vzz_1e21_V_per_m2": 2.82, "asymmetry": 0.05, "isotope": "2H", "quadrupole_coupling_size_MHz": 0.195, "highest_NQR_line_MHz": 0.149}, "H8": {"Vzz_1e21_V_per_m2": 2.84, "asymmetry": 0.06, "isotope": "2H", "quadrupole_coupling_size_MHz": 0.196, "highest_NQR_line_MHz": 0.15}, "H9": {"Vzz_1e21_V_per_m2": 2.87, "asymmetry": 0.05, "isotope": "2H", "quadrupole_coupling_size_MHz": 0.198, "highest_NQR_line_MHz": 0.151}, "H10": {"Vzz_1e21_V_per_m2": 2.91, "asymmetry": 0.06, "isotope": "2H", "quadrupole_coupling_size_MHz": 0.201, "highest_NQR_line_MHz": 0.153}, "O": {"Vzz_1e21_V_per_m2": -15.3, "asymmetry": 0.25, "isotope": "17O", "quadrupole_coupling_size_MHz": 9.48, "highest_NQR_line_MHz": 2.81}, "N": {"Vzz_1e21_V_per_m2": -7.17, "asymmetry": 0.24, "Vzz_axis": "at 88° to the line to its nearest atom, an H", "isotope": "14N", "quadrupole_coupling_size_MHz": 3.54, "highest_NQR_line_MHz": 2.87}, "F1": {"Vzz_1e21_V_per_m2": 27.1, "asymmetry": 0.05}, "F2": {"Vzz_1e21_V_per_m2": 27.3, "asymmetry": 0.04}, "F3": {"Vzz_1e21_V_per_m2": 27.2, "asymmetry": 0.04}}}, "structure": {"cell": {"a": 5.397, "b": 7.358, "c": 14.038, "alpha": 75.99, "beta": 81.54, "gamma": 89.23}, "sites": [["C", "2i", 0.0573, 0.1619, 0.3362], ["C", "2i", 0.0546, 0.7674, 0.8287], ["C", "2i", 0.1117, 0.1592, 0.2369], ["C", "2i", 0.1662, 0.7617, 0.6288], ["C", "2i", 0.1836, 0.6526, 0.2446], ["C", "2i", 0.1941, 0.6569, 0.3421], ["C", "2i", 0.277, 0.6922, 0.7935], ["C", "2i", 0.335, 0.6889, 0.694], ["C", "2i", 0.3485, 0.7411, 0.0651], ["C", "2i", 0.3777, 0.7342, 0.1703], ["C", "2i", 0.4012, 0.7396, 0.3657], ["C", "2i", 0.403, 0.1832, 0.7091], ["C", "2i", 0.4252, 0.7465, 0.4693], ["C", "2i", 0.415, 0.1837, 0.8071], ["H", "2i", 0.0094, 0.7674, 0.9063], ["H", "2i", 0.0252, 0.5857, 0.2265], ["H", "2i", 0.0458, 0.7713, 0.4959], ["H", "2i", 0.0418, 0.593, 0.3993], ["H", "2i", 0.19, 0.11, 0.3868], ["H", "2i", 0.2861, 0.1006, 0.2106], ["H", "2i", 0.2436, 0.1192, 0.69], ["H", "2i", 0.2654, 0.1194, 0.8653], ["H", "2i", 0.408, 0.6342, 0.8439], ["H", "2i", 0.5071, 0.6289, 0.6676], ["O", "2i", 0.3683, 0.2525, 0.5033], ["N", "2i", 0.2033, 0.7542, 0.5285], ["F", "2i", 0.1682, 0.8632, 0.0351], ["F", "2i", 0.2763, 0.5744, 0.0532], ["F", "2i", 0.4413, 0.2037, 0.9993]], "relaxed_in": "r²SCAN+rVV10", "starting_structure": "a measured one from the Crystallography Open Database"}, "ground_state": {"method": "r²SCAN+rVV10", "program": "dft", "energy_above_hull_meV_per_atom": 246, "magnetic_order": "none"}, "notes_on_the_results": {"notes": ["By Löwdin's projections, N's p orbital along the axis of Vzz holds 1.59 electrons, and the two across it 1.24 each on average. These counts move charge from anions to cations, so they compare only between sites with like neighbours, and to about 0.03 electron. In our tests such counts followed large changes of a gradient, but not always those of about 10%.", "Where the asymmetry is near 1, Vzz's sign and axis say little.", "The remaining notes are on the crystal's structure and ground state.", "Its volume ends 6% smaller than in the measured structure from which it began. The calculation leaves out thermal and zero-point expansion."]}, "run_times": {"this_property": ["r²SCAN+rVV10 single point with electric field gradients (58 atoms, 96 k-points): 44 s on 16 vCPUs (Intel Xeon).", "r²SCAN+rVV10 single point (58 atoms, 96 k-points): 53 s on 16 vCPUs (Intel Xeon).", "Together these used 26 vCPU-minutes."]}}